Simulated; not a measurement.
{"reaction": "Ir(iPr-amd)(chd) → Ir(chd) + iPr-amd", "what": "Loss of iPr-amd from (1,3-cyclohexadiene)(N,N'-diisopropylacetamidinato)iridium as a radical, in the gas", "ligands": {"iPr-amd": "N,N'-diisopropylacetamidinato", "chd": "1,3-cyclohexadiene"}, "about": "Each species is calculated as one uncharged molecule in vacuum, in its lowest form found, whatever its form in a real solid, liquid or vapour. Molecules are chosen to fill series, and some have never been made.", "series": ["Loss of X from Ir(chd)X as a radical, in the gas"], "method": {"program": "The DFT code, in Gaussian basis sets, with all electrons and scalar relativity (X2C).", "structures": "Shapes, conformers and spins were searched with the learned potential OrbMol-v2. The lowest few of each spin were then relaxed in PBE0-D3(BJ), which also gave the harmonic vibrations. That used x2c-TZVPPall on C and H, and the energies' basis on other atoms.", "energies": "Single points on those structures, each with a search for lower electronic states, in x2c-TZVPPall (quadruple zeta from K on) with added diffuse functions, and with no counterpoise correction. Open shells are unrestricted, and so is a singlet where that lowers it. Each species has the spin that is lowest in ωB97M-V, which is the main method. ωB97M(2) is a double hybrid. Its second-order term can fail badly for a partly filled d shell, above all in the first row.", "CCSD(T)": "On restricted Hartree–Fock orbitals, in x2c-TZVPPall, plus MP2's change on going to x2c-QZVPPall with added diffuse functions. Hf to Hg instead have cc-pwCVTZ-PP and cc-pwCVQZ-PP, with core potentials. The valence is correlated, with any shells just under it, and the rest is frozen. It isn't extrapolated to a complete basis.", "thermal_terms": "An ideal gas at 1 bar, of rigid rotors with PBE0-D3(BJ)'s unscaled harmonic vibrations. The entropy of modes under about 100 cm⁻¹ is damped by Grimme's formula. Only one conformer counts, so entropies and free energies of floppy molecules are rough. All the methods share these terms, and the spin–orbit shift.", "charges_and_bond_orders": "Intrinsic charges and spin populations come from the DFT code's own form of intrinsic atomic orbitals, and bond orders are Wiberg–Mayer indices in similar orbitals.", "spin_orbit_coupling": "Its shift is that of self-consistent two-component PBE0, in a triple-zeta basis with spin–orbit core potentials on heavy atoms. A light degenerate radical has its first-order lowering instead, and a free F, Cl or Br atom has its hydride's shift plus that lowering (an atom's from the DFT code's built-in PBE atom)."}, "check_against_measurements": "This reaction counts as unchecked, as the check had too few cases like it. On 30 measured transition metals' bond enthalpies (nearly all to F, Cl or methyl, and none of them to Zr or Hf), ωB97M-V is off by a mean of 18 kJ/mol (4.8%), and passes the marks that were set beforehand.", "check_of_the_search": "Of 139 random reactions that were searched again, with 2.5 times the effort and other random starts, 0 of 263 species and 2 of 32 saddles came out over 4 kJ/mol lower. The largest fall in a barrier was 41 kJ/mol (13%). The reaction enthalpies moved by a mean of 0.1 kJ/mol (0.04%). That leaves out 1 whose repeat hadn't ended.", "products_less_reactants": {"enthalpy_at_298_K_kJ_per_mol": {"ωB97M-V": 497.6, "PBE0-D3(BJ)": 484.3, "r²SCAN-D4": 467.9, "ωB97M(2)": 517.4, "CCSD(T)": 497.4}, "agreement": "The 5 values agree on its sign. They span 49 kJ/mol, or 10% of ωB97M-V's.", "its_parts_kJ_per_mol": {"ωB97M-V electronic energy": 518.6, "spin–orbit shift": -8.9, "PBE0-D3(BJ) zero-point energy": -11.9, "heating to 298 K": -0.2}, "PBE0-D3(BJ)_entropy_at_298_K_J_per_mol_K": 220, "ωB97M-V_Gibbs_energy_at_1_bar_kJ_per_mol": {"298 K": 432, "500 K": 384, "700 K": 337}, "D3(BJ)_dispersion's_part_of_PBE0's_value_kJ_per_mol": 32.9}, "the_broken_bond_in_PBE0-D3(BJ)": {"ligand": "iPr-amd", "binds": "by 2 of its 2 possible donor atoms", "distances_Å": {"Ir–N": [2.07, 2.079]}, "sum_of_those_bonds'_orders": 0.89, "ligand's_intrinsic_charge_e": -0.31, "ligand's_Bader_charge_e": -0.43, "electronic_energy_to_part_the_unrelaxed_fragments_kJ_per_mol": 560, "their_relaxation_afterwards_kJ_per_mol": {"the rest": -18, "the ligand": -37}}, "ceilings_on_the_rate": {"method": "A rough ceiling, as no path was searched: the equilibrium constant, times the rate at which the two products would rejoin if every collision of hard spheres 5 Å across did so, and at most kT/h. A barrier to rejoining, a change of spin or the need to line up makes the real rate lower, perhaps by powers of ten. It's the forward rate alone, in the high-pressure limit, so a small molecule at a reactor's pressure can be far slower, and a surface far faster. The rates aren't checked against measurements, and an error of 10 kJ/mol changes one 8-fold at 300 °C. The methods share their entropies, whose error can be tenfold too, and isn't in the spread.", "200 °C": {"log10_of_the_rate_per_s": {"ωB97M-V": -33.5, "PBE0-D3(BJ)": -32.1, "r²SCAN-D4": -30.2, "ωB97M(2)": -35.7, "CCSD(T)": -33.5}, "spread_across_methods_in_powers_of_ten": 5.5, "in_ωB97M-V": {"set_by": "the products' parting", "ΔH_kJ_per_mol": 496, "log10_of_the_prefactor_of_exp(−ΔH/RT)_per_s": 21.2}}, "300 °C": {"log10_of_the_rate_per_s": {"ωB97M-V": -23.9, "PBE0-D3(BJ)": -22.7, "r²SCAN-D4": -21.2, "ωB97M(2)": -25.7, "CCSD(T)": -23.9}, "spread_across_methods_in_powers_of_ten": 4.5, "in_ωB97M-V": {"set_by": "the products' parting", "ΔH_kJ_per_mol": 495, "log10_of_the_prefactor_of_exp(−ΔH/RT)_per_s": 21.2}}, "400 °C": {"log10_of_the_rate_per_s": {"ωB97M-V": -17.1, "PBE0-D3(BJ)": -16.1, "r²SCAN-D4": -14.8, "ωB97M(2)": -18.6, "CCSD(T)": -17.1}, "spread_across_methods_in_powers_of_ten": 3.8, "in_ωB97M-V": {"set_by": "the products' parting", "ΔH_kJ_per_mol": 494, "log10_of_the_prefactor_of_exp(−ΔH/RT)_per_s": 21.2}}}, "species": [{"species": "Ir(iPr-amd)(chd)", "name": "(1,3-cyclohexadiene)(N,N'-diisopropylacetamidinato)iridium", "formula": "C14H25IrN2", "spin": "singlet", "spins_tried": ["singlet", "triplet"], "starts_relaxed": {"by the learned potential": 58, "by DFT, until clearly higher": 5}, "in_PBE0-D3(BJ)": {"bonds_to_the_centre": [{"ligand": "iPr-amd", "count": 1, "binds": "by 2 of its 2 possible donor atoms", "distances_Å": {"Ir–N": [2.07, 2.079]}, "sum_of_those_bonds'_orders": 0.89, "ligand's_intrinsic_charge_e": -0.31}, {"ligand": "chd", "count": 1, "binds": "by 4 of its 4 possible donor atoms", "distances_Å": {"Ir–C": [2.077, 2.081, 2.117, 2.123]}, "sum_of_those_bonds'_orders": 2.14, "ligand's_intrinsic_charge_e": -0.28}], "angles_degrees": {"N–Ir–N": [63], "N–Ir–chd": [148, 149]}, "centre's_charge_e": {"intrinsic": 0.59, "Bader": 0.66}, "dipole_moment_D": 2.2, "highest_filled_level_eV": -5.12, "orbital_gap_eV": 4.31, "zero_point_energy_kJ_per_mol": 970.5, "entropy_at_298_K_J_per_mol_K": 596, "strongest_harmonic_infrared_bands_[cm⁻¹,km/mol]": [[1554, 296], [1581, 160], [3015, 110], [3034, 98], [3132, 159]], "atoms_Å": "Ir 0.000 0.000 0.000; C -1.894 0.122 3.237; C -0.523 -0.542 3.182; C 0.558 0.382 3.717; N -0.189 -0.934 1.837; C -0.477 -2.109 1.293; C -1.031 -3.274 2.045; N -0.216 -2.067 -0.002; C -0.512 -3.090 -0.970; C -1.915 -2.916 -1.538; C 0.539 -3.058 -2.066; H -1.904 1.000 2.588; H -2.674 -0.557 2.887; H -2.141 0.436 4.253; H -0.549 -1.437 3.817; H 0.636 1.267 3.084; H 0.331 0.704 4.735; H 1.527 -0.118 3.714; H -2.035 -3.044 2.406; H -0.410 -3.488 2.916; H -1.083 -4.165 1.425; H -0.455 -4.073 -0.485; H -2.011 -1.926 -1.987; H -2.668 -2.998 -0.751; H -2.130 -3.668 -2.301; H 0.535 -2.083 -2.559; H 1.534 -3.217 -1.650; H 0.344 -3.826 -2.817; C -1.713 1.607 -1.810; C -1.641 2.423 -0.513; C -0.407 2.065 0.278; C 0.846 1.864 -0.350; C 0.785 1.109 -1.576; C -0.520 0.689 -1.933; H -2.622 1.001 -1.827; H -1.764 2.263 -2.686; H -2.522 2.233 0.105; H -1.642 3.499 -0.725; H -0.374 2.467 1.287; H 1.795 2.111 0.109; H 1.684 0.771 -2.074; H -0.583 -0.037 -2.739"}}, {"species": "Ir(chd)", "name": "(1,3-cyclohexadiene)iridium", "formula": "C6H8Ir", "spin": "doublet", "⟨S²⟩_in_ωB97M-V": 0.764, "spins_tried": ["doublet", "quartet"], "starts_relaxed": {"by the learned potential": 46, "by DFT, until clearly higher": 3}, "in_PBE0-D3(BJ)": {"bonds_to_the_centre": [{"ligand": "chd", "count": 1, "binds": "by 4 of its 4 possible donor atoms", "distances_Å": {"Ir–C": [2.036, 2.036, 2.157, 2.157]}, "sum_of_those_bonds'_orders": 2.56, "ligand's_intrinsic_charge_e": -0.12}], "centre's_charge_e": {"intrinsic": 0.12, "Bader": 0.04}, "centre's_intrinsic_spin_population": 0.87, "dipole_moment_D": 2.04, "highest_filled_level_eV": -4.44, "orbital_gap_eV": 2.54, "zero_point_energy_kJ_per_mol": 325.8, "entropy_at_298_K_J_per_mol_K": 349, "strongest_harmonic_infrared_bands_[cm⁻¹,km/mol]": [[352, 32], [616, 40], [1026, 27], [3028, 24], [3041, 70]], "atoms_Å": "Ir 0.000 0.000 0.000; C 2.596 -0.512 1.221; C 2.865 -0.442 -0.287; C 1.762 0.346 -0.959; C 1.367 1.622 -0.391; C 1.120 1.557 0.987; C 1.315 0.229 1.538; H 3.420 -0.084 1.802; H 2.488 -1.549 1.542; H 3.833 0.022 -0.507; H 2.889 -1.445 -0.718; H 1.746 0.285 -2.046; H 1.106 2.493 -0.979; H 0.655 2.374 1.524; H 0.925 0.068 2.541"}}, {"species": "iPr-amd", "name": "the neutral radical of the N,N'-diisopropylacetamidinato ligand", "formula": "C8H17N2", "smiles": "CC([N]C(C)C)=NC(C)C", "spin": "doublet", "⟨S²⟩_in_ωB97M-V": 0.785}], "run_times": ["search over shapes, conformers and spins, with the learned potential OrbMol-v2, 3 runs (15 to 42 atoms): 52 to 567 s each on 4 vCPUs (AMD EPYC).", "PBE0-D3(BJ) relaxations and vibrations, in the DFT code (42 atoms): 1,354 s on 16 vCPUs (AMD EPYC).", "single points in four functionals, with PBE0's charges and bond orders, in the DFT code (42 atoms): 535 s on 16 vCPUs (AMD EPYC).", "PBE0-D3(BJ) relaxations and vibrations, in the DFT code, 2 runs (15 to 27 atoms): 157 to 421 s each on 8 vCPUs (AMD EPYC).", "single points in four functionals, with PBE0's charges and bond orders, in the DFT code, 2 runs (15 to 27 atoms): 99 to 264 s each on 8 vCPUs (AMD EPYC).", "PBE0 single points without and with spin–orbit coupling, in the DFT code (42 atoms): 55 s on 16 vCPUs (AMD EPYC).", "CCSD(T) in a triple-zeta basis, and MP2 in a quadruple-zeta one, in the DFT code, 2 runs (27 to 42 atoms): 72 to 285 s each on one H200.", "PBE0 single points without and with spin–orbit coupling, in the DFT code, 2 runs (15 to 27 atoms): 80 to 185 s each on 8 vCPUs (AMD EPYC).", "CCSD(T) in a triple-zeta basis, and MP2 in a quadruple-zeta one, in the DFT code, in which at least one calculation stopped for want of memory (15 atoms): 283 s on 16 vCPUs (AMD EPYC).", "CCSD(T) in a triple-zeta basis, and MP2 in a quadruple-zeta one, in the DFT code (15 atoms): 875 s on 32 vCPUs (AMD EPYC).", "PBE0-D3(BJ) single points of the two unrelaxed fragments, in the DFT code (15 atoms): 22 s on 16 vCPUs (AMD EPYC)."]}